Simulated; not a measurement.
{"formula": "SrB6", "space_group": "Pm-3m", "property": "relaxed structure and ground state", "method": {"name": "PBE+D3", "program": "dft", "in_general": "The crystal is relaxed with density functional theory in a plane-wave PAW code, using PBE+D3, with spin. That is PBE, a GGA functional, with the D3(BJ) correction for dispersion forces. DFT starts from a learned potential's guess (PET-MAD or PET-OMat) where that lies near the starting structure, and from the starting structure too where the guess goes far. A few collinear magnetic orders are tried wherever a moment survives, and the relaxation keeps the starting symmetry unless such an order lowers it. All this is at 0 K, for perfectly ordered crystals, without zero-point energy, spin–orbit coupling or a Hubbard U."}, "structure": {"cell": {"a": 4.166}, "sites": [["Sr", "1a", 0, 0, 0], ["B", "6f", 0.2027, 0.5, 0.5]], "relaxed_in": "PBE+D3", "starting_structure": "a measured one from the Crystallography Open Database", "before_relaxation": {"space_group": "Pm-3m", "cell": {"a": 4.19}, "sites": [["Sr", "1a", 0, 0, 0], ["B", "6f", 0.207, 0.5, 0.5]]}}, "values": {"volume_Å3_per_atom": 10.33, "density_g_per_cm3": 3.5, "formation_energy_eV_per_atom": -0.469, "band_gap_eV": 0.0, "magnetic_order": "none"}, "measured": ["Measured at an unlisted temperature: a = 4.190 Å (Wyckoff, The Structure of Crystals, supplement to the second edition, 1935; COD 5910016). Cells that old were often given in kX units, and so may be 0.2% too short. The relaxed volume is 1.7% smaller. In the measured cell, the relaxed fractional coordinates put every atom within 0.02 Å of its measured place."], "notes_on_the_results": {"notes": ["Relaxed SrB₆: space group Pm-3m, 7 atoms in the primitive cell, 10.33 Å³ per atom, 3.50 g/cm³", "Neighbours: Sr has 24 B at 3.06 Å. B has 5 B (1 at 1.69 and 4 at 1.75 Å) and 4 Sr at 3.06 Å.", "Formation energy: −0.469 eV per atom, from fcc Sr (space group Fm-3m) and α-rhombohedral B (space group R-3m).", "Magnetism: no moments survive from a start with parallel spins.", "Band gap (PBE+D3): none, as the valence and conduction bands overlap, by at least 0.04 eV. The density of states at the Fermi level, averaged over about 0.1 eV, is 0.02 per eV per atom."]}, "run_times": {"this_calculation": ["The learned potential PET-MAD, first guess at the structure, which DFT may not use (7 atoms): 11 s on 4 vCPUs (Intel Xeon).", "PBE+D3 single point, 4 runs (7 atoms): from 3 s (128 k-points, spin-polarised) to 3 s (500 k-points, light settings) on 4 vCPUs (AMD EPYC), summing to 12 s.", "PBE+D3 relaxation (7 atoms, 500 k-points, 6 steps): 3 s on 4 vCPUs (AMD EPYC).", "PBE+D3 single point with band energies, 4 runs (7 atoms, 686 k-points): from 3 s (bands at 119 k-points) to 5 s (bands at 340 k-points) on 4 vCPUs (AMD EPYC), summing to 14 s.", "s-dftd3, D3 dispersion energies at several volumes (7 atoms): 1 s on 4 vCPUs (AMD EPYC).", "Together these used 2.7 vCPU-minutes."]}}